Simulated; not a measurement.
{"formula": "La4MgIr", "space_group": "F-43m", "property": "vacancy", "of": {"defect": "Ir vacancy", "charge": 0}, "method": {"name": "r²SCAN supercell, relaxed in a fixed cell", "program": "dft", "known_error": "In 25 pure metals the vacancy's energy was 0.3 eV from the measured one on average and up to 1.1 eV off; no alloy or metallic compound was checked, and of magnetic compounds only two oxides, whose O vacancies were 0.3 and 0.9 eV too high."}, "notes": ["It is in a supercell of 48 atoms that repeats every 10.2 Å.", "In the compound the chemical potential of Ir is at most its element's, and wherever it is lower, the vacancy costs less by as much.", "The values leave out spin–orbit coupling."], "structure": {"cell": {"a": 14.417}, "sites": [["La", "16e", 0.0949, 0.0949, 0.0949], ["La", "24f", 0.3098, 0, 0], ["La", "24g", 0.5615, 0.25, 0.25], ["Mg", "16e", 0.3278, 0.3278, 0.3278], ["Ir", "16e", 0.891, 0.891, 0.891]], "relaxed_in": "r²SCAN", "starting_structure": "a calculated one from the Materials Project"}, "values": {"formation_energy_with_its_atom_put_in_its_element_eV": 2.74, "the_same_with_no_atom_moved_eV": 2.89, "element_as": "fcc Ir (space group Fm-3m)", "change_of_net_moment_muB": 0.0}, "ground_state": {"method": "r²SCAN", "program": "dft", "energy_above_hull_meV_per_atom": 0, "magnetic_order": "none"}, "notes_on_the_results": {"notes": ["Relaxing moves the nearest atoms: 6 La by between 0.04 Å inwards and 0.09 Å outwards.", "A learned potential (PET-OMat) gave DFT its first guess, and found no other low minimum by pushing the atoms around this vacancy."]}, "run_times": {"this_property": ["The learned potential PET-OMat, relaxations of a supercell with a vacancy (47 atoms, 1 defect position): 30 s on 16 vCPUs (AMD EPYC).", "r²SCAN relaxation in a fixed cell, 2 runs (16 k-points): 72 s (48 atoms, 5 steps) and 94 s (47 atoms, 6 steps) on 16 vCPUs (AMD EPYC).", "r²SCAN single point, 5 runs: from 27 s (24 atoms, 6×6×6 k-mesh) to 3.5 min (47 atoms, 16 k-points, spin-polarised) on 16 vCPUs (AMD EPYC), summing to 11 min.", "r²SCAN single point (24 atoms, 32 k-points): 34 s on 4 vCPUs (AMD EPYC).", "Together these used 3.9 vCPU-hours.", "Its runs, timed or not, include those on the perfect crystal, but not any shared ones behind its element's energy."]}}